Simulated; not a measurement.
{"formula": "LaRu2Al2B", "space_group": "P4/mmm", "property": "thermal expansion", "method": {"name": "the quasi-harmonic approximation to first order (Grüneisen's relation), by finite displacements in r²SCAN", "program": "The DFT code for the forces and stresses, with our own scripts for the phonons and their sums", "known_error": "In our test of r²SCAN on 24 metals, mostly elements, the mean coefficient near 300 K was typically 10% from the measured one, and nine in ten were within 27%, while along an axis r²SCAN and PBEsol differed by up to 7 × 10⁻⁶/K in seven metals, and by 17 in a layered one."}, "notes": ["The phonons are frozen waves at one special wavevector, in a supercell of 24 atoms, with the crystal pulled and pushed by up to 0.8%.", "The modes and the stiffness are kept as at 0 K, so above 300 K a real crystal's coefficient usually rises further than these do.", "The full quasi-harmonic approximation, which lets the crystal soften as it swells and here, as a simplification, takes each frequency as a straight line in the strain, is no surer than the first order.", "In our test, a finer set of wavevectors typically moved the Grüneisen parameter of a group of modes by under 0.1, but by up to 0.4, and its mean frequency by up to 6%.", "The listed modes are at the volume of 0 K, and their Grüneisen parameters are for pressure from all sides. A single mode's is less sure than a group's, above all at a low frequency.", "In a metal the axes are much less sure than their mean.", "Left out are defects, melting and other changes of phase, and any anharmonicity beyond the modes' shift with strain.", "A mean coefficient is over the directions, and at one temperature unless a range is named. The bulk moduli are Reuss's bound. Those at 0 and 300 K are the static lattice's at those temperatures' volumes, so they have only the softening that comes from swelling. The modes are grouped by frequency, and their Grüneisen parameters are weighted by heat capacity. Those, the thermal pressures and any compliances are at the volume of 0 K with zero-point motion, and the mean coefficient is the thermal pressure over three times the modulus there.", "Wavevectors q are in the reciprocal axes of the conventional cell."], "structure": {"cell": {"a": 4.213, "c": 5.68}, "sites": [["La", "1a", 0, 0, 0], ["Ru", "2e", 0, 0.5, 0.5], ["Al", "2h", 0.5, 0.5, 0.2498], ["B", "1b", 0, 0, 0.5]], "relaxed_in": "r²SCAN", "starting_structure": "a measured one from the Crystallography Open Database"}, "values": {"mean_linear_expansion_at_300_K_1e-6_per_K": 7.3, "expansion_by_axis_at_300_K_1e-6_per_K": {"a": 5.5, "b": 5.5, "c": 10.9}, "thermal_pressure_by_axis_at_300_K_MPa_per_K": {"a": 2.8, "b": 2.8, "c": 2.9}, "compliances_at_0_K_per_TPa": {"S11 + S12": 2.52, "S13": -0.58, "S33": 4.85}, "mean_linear_expansion_by_temperature_1e-6_per_K": {"100 K": 3.9, "200 K": 6.3, "300 K": 7.3, "400 K": 7.7, "500 K": 8.0, "700 K": 8.2, "1000 K": 8.4, "1300 K": 8.5}, "mean_linear_expansion_from_300_to_1000_K_1e-6_per_K": 8.1, "fully_quasi_harmonic_expansion_at_300_K_1e-6_per_K": 7.5, "electrons_part_of_expansion_1e-6_per_K": 0.1, "mean_gruneisen_parameter_at_300_K": 1.35, "mean_frequency_by_third_of_the_modes_cm-1": {"lowest": 112, "middle": 243, "highest": 429}, "gruneisen_parameter_by_third_of_the_modes": {"lowest": 1.5, "middle": 1.2, "highest": 1.3}, "part_of_mean_expansion_by_third_of_the_modes_1e-6_per_K": {"lowest": 3.0, "middle": 2.3, "highest": 1.9}, "thermal_pressure_at_300_K_MPa_per_K": 2.9, "zero_point_swelling_percent_of_volume": 0.46, "volume_at_300_K_Å3_per_atom": 16.95, "density_at_300_K_g_per_cm3": 6.63, "static_bulk_modulus_GPa": 134, "bulk_modulus_at_0_K_GPa": 132, "bulk_modulus_at_300_K_GPa": 130, "heat_capacity_at_constant_pressure_at_300_K_J_per_K_mol_atoms": 21.8, "specific_heat_at_300_K_J_per_g_K": 0.323, "electrons_part_of_heat_capacity_J_per_K_mol_atoms": 0.2, "calculated_wavevectors": [{"at": "q = (1/4, 1/4, 1/4)", "modes_as_cm-1_and_gruneisen_parameter": [[84, 1.3], [93, 1.6], [103, 2.0], [111, 1.5], [139, 1.7], [144, 1.0], [181, 1.11], [199, 1.24], [220, 1.19], [280, 1.18], [285, 1.29], [292, 1.4], [298, 1.22], [306, 1.28], [347, 1.74], [403, 0.97], [596, 1.34], [621, 1.3]]}]}, "measured": ["Measured: volume 16.73 Å³/atom (295 K, diffraction)."], "ground_state": {"method": "r²SCAN", "program": "dft", "energy_above_hull_meV_per_atom": 0, "magnetic_order": "none"}, "notes_on_the_results": {"notes": ["The wavevectors were chosen by the learned potentials PET-MAD and PET-OMat, which give 7.8 and 9.9 × 10⁻⁶/K for the mean coefficient at 300 K, on structures that the potentials relaxed and DFT didn't. In our tests such a set typically missed a denser one's mean coefficient by 1%, and one time in ten by 4%, and an axis by three times as much.", "No mode at these wavevectors has a negative Grüneisen parameter.", "In DFT the crystal has no imaginary mode at the wavevectors that were calculated for these numbers, near the volume that zero-point motion gives it. The electrons are smeared by 0.25 eV, which can hide an instability that comes from states near the Fermi level. The crystal is stable throughout the zone in the learned potentials PET-MAD and PET-OMat, on structures that the potentials relaxed and DFT didn't.", "A separate calculation of its harmonic spectrum, by frozen waves, found no imaginary mode at its own wavevectors."]}, "run_times": {"this_property": ["The learned potential PET-MAD, relaxation, and quasi-harmonic phonons in supercells (6-atom unit cell): 79 s on 4 vCPUs (AMD EPYC).", "The learned potential PET-OMat, relaxation, and quasi-harmonic phonons in supercells (6-atom unit cell): 53 s on 4 vCPUs (AMD EPYC).", "r²SCAN single point, 12 runs (6 atoms, 864 k-points): 10 to 17 s each on 4 vCPUs (Intel Xeon), summing to 2.6 min.", "r²SCAN single point, 24 runs (24 atoms, 80 k-points): 15 to 63 s each on 16 vCPUs, summing to 13 min.", "Together these used 3.8 vCPU-hours."]}}